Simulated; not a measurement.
{"formula": "HfNiPd", "space_group": "Amm2", "property": "electric field gradients and quadrupole couplings", "method": {"name": "r²SCAN", "program": "our DFT code", "known_error": "In our tests on 74 crystals, 83 quadrupole couplings of various elements lay typically 10% from the measured ones, and within 25% four times in five, though small ones can be far off."}, "notes": ["The gradients are for atoms at rest. Vzz is the tensor's principal value of largest size. A coupling is the size of eQVzz/h, for the isotope's tabulated quadrupole moment Q (Stone, IAEA, INDC(NDS)-0833, 2021). A site's number counts its element's sites in the structure's order.", "Spin–orbit coupling is left out, which can move the gradients at and beside Hf. In our tests it moved some heavy elements' by next to nothing, and Bi's in Bi₂Se₃ by over half."], "caution": "Some of these results are doubtful; see the notes after them.", "structure": {"cell": {"a": 4.015, "b": 3.614, "c": 12.686}, "sites": [["Hf", "2a", 0, 0, 0], ["Hf", "2b", 0.5, 0, 0.2024], ["Ni", "2a", 0, 0, 0.3422], ["Ni", "2a", 0, 0, 0.6799], ["Pd", "2b", 0.5, 0, 0.5306], ["Pd", "2b", 0.5, 0, 0.8544]], "relaxed_in": "r²SCAN", "starting_structure": "a calculated one from the Alexandria database"}, "values": {"sites": {"Hf1": {"Vzz_1e21_V_per_m2": 1.94, "asymmetry": 0.63, "Vzz_axis": "along a", "isotope": "177Hf", "quadrupole_coupling_size_MHz": 158, "highest_NQR_line_MHz": 32.5}, "Hf2": {"Vzz_1e21_V_per_m2": 6.41, "asymmetry": 0.07, "Vzz_axis": "along a", "isotope": "177Hf", "quadrupole_coupling_size_MHz": 522, "highest_NQR_line_MHz": 112}, "Ni1": {"Vzz_1e21_V_per_m2": 1.45, "asymmetry": 0.59, "isotope": "61Ni", "quadrupole_coupling_size_MHz": 5.68, "highest_NQR_line_MHz": 3.0}, "Ni2": {"Vzz_1e21_V_per_m2": -4.04, "asymmetry": 0.43, "isotope": "61Ni", "quadrupole_coupling_size_MHz": 15.8, "highest_NQR_line_MHz": 8.16}, "Pd1": {"Vzz_1e21_V_per_m2": -9.63, "asymmetry": 0.69, "isotope": "105Pd", "quadrupole_coupling_size_MHz": 154, "highest_NQR_line_MHz": 42.8}, "Pd2": {"Vzz_1e21_V_per_m2": 3.09, "asymmetry": 0.82, "isotope": "105Pd", "quadrupole_coupling_size_MHz": 49.4, "highest_NQR_line_MHz": 13.4}}}, "ground_state": {"method": "r²SCAN", "program": "our DFT code", "energy_above_hull_meV_per_atom": 101, "magnetic_order": "none"}, "notes_on_the_results": {"notes": ["The gradient at Pd1 and Pd2 is what is left of large parts that cancel. In our repeats of gradients over 0.3 × 10²¹ V/m² that passed our other checks, our DFT code's and VASP's sizes differed by over a quarter at 3 of 36 sites of Pd and 12 of 55 of Pt.", "The gradient at Ni1 and Ni2 is less sure than the known error says. In our repeats of gradients over 0.3 × 10²¹ V/m² that passed our other checks, our DFT code's and VASP's sizes differed by over a quarter at 17 of 48 sites of Ni and 12 of 44 of Ir, against 4% of all others.", "At Ni1, Ni2, Pd1 and Pd2, a coarser mesh of k-points may change the gradient by up to a quarter, or by 0.04 × 10²¹ V/m² where it is small.", "Where the asymmetry is near 1, Vzz's sign and axis say little."]}, "run_times": {"this_property": ["Our DFT code, r²SCAN single point with electric field gradients (6 atoms, 4,224 k-points): 63 s on 16 vCPUs (Intel Xeon).", "Our DFT code, r²SCAN single point with electric field gradients (6 atoms, 2,080 k-points): 2.2 min on 4 vCPUs (Intel Xeon).", "Together these used 26 vCPU-minutes."]}}